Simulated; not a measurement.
{"formula": "Na3La2PrTe6", "space_group": "C2/m", "property": "relaxed structure and formation energy", "method": {"name": "r²SCAN+rVV10", "program": "our DFT code"}, "notes": ["A learned potential took the relaxation's first steps, and DFT finished it. No distortion of lower symmetry was looked for, except any that an order of spins or orbitals brings, so the crystal may be unstable against one.", "The values with spin–orbit coupling rest on a further run, with no atom moved. All the others leave it out. In our tests on six compounds, our DFT code and VASP differed by 0.01 eV per atom on average in the coupling's effect on the formation energy.", "The hull is built from a list of measured and predicted phases of these elements, in the same method. Most of those were relaxed by a learned potential and then loosely by DFT, which in a few left the potential's cell as it was.", "A label such as Na1 counts that element's sites, in the structure's order.", "The formation energy is relative to bcc Na, double hcp La, double hcp Pr and trigonal Te.", "Our list of phases has no other structure of this formula, so none was compared.", "Pr is calculated as trivalent, with its 4f electrons held in the core, so their moment and levels are left out. Its PAW file is pslibrary's, regenerated with an added f projector that was set by agreement with VASP.", "Holding 4f in the core leaves false steps in formation energy from one lanthanide to the next. The energy above the hull mostly cancels these steps. A frozen 4f shell overstates the lanthanides' contraction. In our r²SCAN tests against measured cells, insulators' volumes were typically 2% too large with Pr or Nd and 1 to 2% too small with Dy to Tm, against 0.5% too large with Y, La or Lu.", "The gap in r²SCAN+rVV10 is typically 20 to 30% too narrow, by our tests.", "With spin–orbit coupling a gap in r²SCAN+rVV10 is usually too narrow, so it needn't be nearer the real one than the gap without.", "Its values with spin–orbit coupling are our DFT code's without it, plus the changes that VASP finds in r²SCAN, since our DFT code can't add it with our PAW files that hold 4f electrons in the core."], "structure": {"cell": {"a": 7.958, "b": 13.78, "c": 7.871, "beta": 109.68}, "sites": [["Na", "2a", 0, 0, 0], ["Na", "4g", 0, 0.3331, 0], ["La", "4h", 0, 0.1667, 0.5], ["Pr", "2d", 0, 0.5, 0.5], ["Te", "4i", 0.2508, 0, 0.7453], ["Te", "8j", 0.2474, 0.3345, 0.7456]], "relaxed_in": "r²SCAN+rVV10", "before_relaxation": {"source": "a calculated one from the Alexandria database", "space_group": "C2/m", "cell": {"a": 8.016, "b": 13.884, "c": 7.981, "beta": 109.56}, "sites": [["Na", "2a", 0, 0, 0], ["Na", "4g", 0, 0.3331, 0], ["La", "4h", 0, 0.1666, 0.5], ["Pr", "2d", 0, 0.5, 0.5], ["Te", "4i", 0.2492, 0, 0.7412], ["Te", "8j", 0.2461, 0.3343, 0.7413]]}}, "values": {"formation_energy_eV_per_atom": -1.622, "energy_above_hull_meV_per_atom": 0, "band_gap_eV": 1.65, "gap_is_direct": false, "least_direct_gap_eV": 2.0, "density_g_per_cm3": 5.12, "volume_Å3_per_atom": 33.86, "magnetic_order_without_4f_moments": "none", "formation_energy_with_spin_orbit_eV_per_atom": -1.61, "band_gap_with_spin_orbit_eV": 1.41, "least_direct_gap_with_spin_orbit_eV": 1.88, "dimensions_of_bonding": 3, "is_polar": false, "nearest_neighbours_Å": {"Pr–Te": 3.2, "La–Te": 3.22, "Na–Te": 3.25}, "neighbours": {"Na1": "6 Te (4 at 3.25 and 2 at 3.27 Å) [NaTe₆ octahedron]", "Na2": "6 Te (4 at 3.25 and 2 at 3.27 Å) [NaTe₆ octahedron]", "La": "6 Te at 3.22 Å [LaTe₆ octahedron]", "Pr": "6 Te at 3.20 Å [PrTe₆ octahedron]", "Te1": "1 Pr at 3.20 Å, 2 La at 3.22 Å and 3 Na (2 at 3.25 and 1 at 3.27 Å)", "Te2": "1 Pr at 3.20 Å, 2 La at 3.22 Å and 3 Na (2 at 3.25 and 1 at 3.27 Å)"}, "lowest_mixture_of_other_formulas": [{"formula": "NaLaTe2", "space_group": "R-3m", "share_of_atoms": 0.667, "formation_energy_eV_per_atom": -1.645, "structure_is_by_analogy": true}, {"formula": "NaPrTe2", "space_group": "Fd-3m", "share_of_atoms": 0.333, "formation_energy_eV_per_atom": -1.577, "structure_is_from": "the Materials Project"}], "energy_above_that_mixture_meV_per_atom": 0}, "notes_on_the_results": {"notes": ["Through its 6 Te, each Na shares edges with 6 Na, 4 La and 2 Pr, and corners with 4 La and 2 Pr. Through its 6 Te, La shares edges with 6 Na, 3 La and 3 Pr, and corners with 6 Na. Through its 6 Te, Pr shares edges with 6 Na and 6 La, and corners with 6 Na.", "No moments survive from a start with parallel spins.", "The band gap is indirect, from a point near k = (0.19, 0.11, −0.05) to the zone-boundary point k = (0, 1, 0). The least direct gap lies at a point near k = (0, 0.77, 0). Here k is in the reciprocal axes of the conventional cell.", "In VASP's r²SCAN, the gap with spin–orbit coupling is 1.44 eV, against 1.68 eV without it. Its band edges weren't searched for again with spin–orbit coupling, so its gap with that may be too wide."], "on_the_method": {"known_error": "On compounds with a large volume per atom in our tests, it missed measured formation enthalpies by 0.06 eV per atom and volumes by 1.7% on average. Its competing phases and elements may have used any of our builds. Put on one zero, their energies agreed within 0.13 meV per atom in nine of ten, but about one magnetic run in fifty ended in another state."}}, "run_times": {"relaxation_and_ground_state": ["The learned potential PET-OMat, first guess at the structure, which DFT may not use (12 atoms): 8 s on 4 vCPUs (AMD EPYC).", "Our DFT code, r²SCAN+rVV10 single point (12 atoms, 3×3×3 k-mesh, spin-polarised): 30 s on 4 vCPUs (Intel Xeon).", "Our DFT code, r²SCAN+rVV10 single point (12 atoms, 96 k-points): 4 s on 16 vCPUs (AMD EPYC).", "Our DFT code, r²SCAN+rVV10 relaxation (12 atoms, 3×3×3 k-mesh, 5 steps): 6 s on 16 vCPUs (Intel Xeon).", "Our DFT code, r²SCAN+rVV10 single point with band energies, 3 runs (12 atoms, 3×3×3 k-mesh): from 15 s (bands at 80 k-points) to 23 s (bands at 26 k-points) on 16 vCPUs (Intel Xeon), summing to 54 s."]}}